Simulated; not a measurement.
{"material": "amorphous Al₉₂Si₈ oxide", "family": "amorphous high-κ oxides", "design": {"base": "Al", "second": "Si", "second_percent": 8, "third": null, "third_percent": 0, "fourth": null, "fourth_percent": 0, "nitrogen": 0}, "nominal_atomic_percent": {"Al": 36.22, "O": 60.63, "Si": 3.15}, "method": "One cell of this glass, which learned potentials quenched from the melt and DFT then relaxed. One cell's values scatter about the glass's. Springs kept the hot anions from pairing. So fast a quench leaves more disorder than a real glass has, and the composition may really crystallise or unmix. VASP then calculated the cells in r²SCAN+rVV10 at one k-point, without spin. A cell counts as relaxed if no force is over 0.15 eV/Å. A learned potential proposes how the ions follow a strain or a field, and directions in which it slides are pinned. That can leave one cell's modulus a fifth too high. The moduli are Voigt's averages, an upper bound. Neighbours are counted within 1.32 times the cation's usual distance to its three nearest anions, and their means are over the cations. The mean bond length averages each kind of bond's median. The formation energy is from the elements' crystals and molecules, whose runs had their own cutoff and k-meshes, with no correction. The electrons' responses are plain r²SCAN's. The spectrum is of independent electrons on a finer mesh, with the empty bands raised by HSE06's shift. Tauc's line is fitted where α is 30,000 to 200,000 per cm, and no gap is given where it ends well below the cells' lowest transitions. The index is at 633 nm, from ε∞ in a finite field, with that spectrum's dispersion.", "check_against_measurements": {"summary": "Against measurements on dense films and bulk glasses of oxides and oxynitrides, this method's mean error, and its root-mean-square error in a change, were: density 1% low and 5% (45 cases); Young's modulus 18% low and 21% (29 cases); index 1% high and 3% (34 cases); dielectric constant κ 3% low and 37% (76 cases); Tauc gap 13% low and 23% (31 cases, and 1 with no value). Over amorphous materials of all sorts, they were 1% high and 2% for 50 bond lengths, and 1% high and 13% for 53 coordination numbers. No formation energy or thermal conductivity was compared.", "properties": {"density": {"bar": "met", "least_change_taken_as_resolved": "12%"}, "Young's modulus": {"bar": "missed, with an error in a change of 21% (23% among films), against a bar of 11% and 64% for predicting no change", "least_change_taken_as_resolved": "26%"}, "refractive index": {"bar": "missed, with an error in a change of 4.1% among films, against a bar of 3.5% and 19% for predicting no change", "least_change_taken_as_resolved": "7%"}, "dielectric constant κ": {"bar": "missed, with an error in a change of 37% (45% among films), against a bar of 15% and 90% for predicting no change", "least_change_taken_as_resolved": "57%"}, "Tauc gap": {"bar": "missed, with an error in a change of 23%, against a bar of 9% and 39% for predicting no change", "least_change_taken_as_resolved": "26%"}, "mean bond length": {"bar": "missed, with an error in a change of 2.7% among films, against a bar of 2% and 22% for predicting no change", "least_change_taken_as_resolved": "4%"}, "mean coordination number": {"bar": "missed, with an error in a change of 13% (15% among films), against a bar of 10% and 69% for predicting no change", "least_change_taken_as_resolved": "17%"}}}, "atoms_in_the_cell": {"Al": 36, "O": 60, "Si": 3}, "density_g_per_cm3": 3.181, "youngs_modulus_gpa": 167.956, "mean_coordination": 4.692, "mean_bond_length_angstrom": 1.814, "formation_energy_ev_per_atom": -3.193, "static_dielectric_constant": 7.972, "refractive_index": 1.674, "tauc_gap_ev": 5.491, "bulk_modulus_gpa": 133.031, "shear_modulus_gpa": 65.121, "electronic_dielectric_constant": 2.763, "hse06_gap_between_levels_at_gamma_ev": 5.317, "failures": [], "structure_from_the_learned_potential": {"cubic_cell_side_angstrom": 10.182, "positions_angstrom": {"Al": [[9.331, 6.029, 6.133], [2.372, 1.13, 1.06], [7.834, 1.783, 6.78], [4.604, 10.008, 2.622], [5.279, 1.255, 0.321], [9.518, 9.508, 6.749], [1.778, 0.007, 5.941], [2.261, 7.588, 2.948], [4.381, 6.177, 4.738], [9.716, 1.32, 4.318], [3.625, 7.613, 8.004], [8.37, 4.009, 4.35], [0.554, 3.646, 2.289], [7.359, 1.941, 2.442], [9.68, 0.038, 1.341], [5.04, 3.404, 8.865], [7.282, 8.237, 1.843], [1.364, 4.994, 4.509], [7.631, 9.239, 9.22], [4.649, 8.806, 0.001], [1.821, 10.16, 9.013], [6.568, 4.838, 6.576], [1.974, 6.39, 0.119], [6.33, 6.137, 9.432], [9.231, 6.997, 8.899], [2.485, 3.327, 9.845], [9.723, 8.577, 3.908], [1.647, 5.24, 7.729], [3.708, 3.761, 6.548], [4.796, 1.262, 6.047], [7.071, 10.028, 4.765], [4.305, 8.773, 5.104], [7.435, 7.293, 4.996], [6.65, 5.299, 2.547], [9.744, 6.323, 1.828], [4.151, 5.685, 1.495]], "O": [[5.793, 5.452, 0.82], [5.328, 10.097, 4.306], [3.686, 7.533, 6.276], [8.36, 9.209, 0.784], [9.265, 1.075, 6.077], [3.114, 1.247, 2.813], [5.938, 9.941, 9.582], [4.912, 4.919, 5.88], [7.772, 8.689, 3.508], [3.207, 9.05, 8.95], [8.03, 0.777, 8.471], [8.537, 5.357, 9.103], [7.319, 5.522, 4.26], [6.477, 0.858, 6.211], [7.447, 7.476, 9.448], [9.569, 4.35, 1.052], [6.031, 4.781, 8.302], [3.301, 4.097, 8.307], [9.163, 8.687, 8.3], [4.85, 2.505, 7.323], [3.028, 7.197, 1.351], [7.93, 8.947, 5.916], [2.799, 4.888, 0.659], [4.882, 5.543, 3.087], [7.957, 6.563, 1.928], [9.275, 7.109, 4.786], [2.613, 6.304, 4.144], [5.894, 1.112, 1.977], [2.363, 1.57, 9.361], [9.983, 0.062, 3.063], [6.517, 2.447, 9.729], [7.622, 6.26, 6.602], [7.573, 3.419, 6.048], [1.0, 10.108, 7.502], [3.336, 8.84, 3.558], [0.947, 4.289, 9.089], [3.794, 2.483, 5.124], [2.386, 6.566, 8.618], [3.542, 10.157, 6.102], [1.412, 1.392, 4.862], [9.874, 4.618, 5.281], [5.543, 8.528, 1.657], [1.461, 2.646, 1.17], [9.606, 2.87, 3.468], [3.877, 0.07, 0.901], [9.067, 2.893, 8.959], [7.86, 1.187, 3.933], [0.519, 5.323, 2.91], [0.51, 7.806, 2.614], [0.503, 9.124, 5.334], [1.047, 10.097, 0.52], [2.004, 3.566, 3.583], [7.252, 3.633, 2.788], [2.154, 4.618, 6.141], [4.92, 7.272, 9.186], [5.622, 7.524, 4.803], [4.245, 2.737, 0.142], [0.239, 6.781, 0.185], [0.157, 6.308, 7.498], [8.534, 1.534, 0.994]], "Si": [[2.614, 2.162, 4.04], [9.578, 4.278, 9.629], [8.027, 1.907, 9.648]]}}, "structure_relaxed_by_dft": {"cubic_cell_side_angstrom": 10.17, "positions_angstrom": {"Al": [[9.321, 6.023, 6.125], [2.377, 1.132, 1.058], [7.829, 1.788, 6.775], [4.595, 9.999, 2.619], [5.269, 1.245, 0.316], [9.504, 9.5, 6.745], [1.773, 0.004, 5.939], [2.256, 7.588, 2.94], [4.372, 6.177, 4.737], [9.707, 1.324, 4.317], [3.62, 7.599, 7.992], [8.357, 4.002, 4.34], [0.551, 3.642, 2.283], [7.353, 1.935, 2.44], [9.677, 0.037, 1.345], [5.029, 3.4, 8.858], [7.271, 8.224, 1.839], [1.362, 4.995, 4.5], [7.622, 9.227, 9.212], [4.641, 8.786, 0.002], [1.821, 10.148, 9.004], [6.561, 4.836, 6.568], [1.969, 6.391, 0.116], [6.336, 6.121, 9.423], [9.215, 6.986, 8.884], [2.474, 3.326, 9.838], [9.712, 8.57, 3.903], [1.651, 5.223, 7.719], [3.709, 3.753, 6.537], [4.797, 1.256, 6.044], [7.061, 10.016, 4.758], [4.299, 8.769, 5.099], [7.427, 7.289, 4.986], [6.639, 5.291, 2.547], [9.728, 6.319, 1.826], [4.146, 5.679, 1.493]], "O": [[5.791, 5.437, 0.819], [5.32, 10.098, 4.303], [3.682, 7.52, 6.263], [8.349, 9.207, 0.79], [9.258, 1.079, 6.07], [3.12, 1.246, 2.806], [5.929, 9.924, 9.564], [4.91, 4.913, 5.872], [7.762, 8.679, 3.502], [3.199, 9.034, 8.943], [8.029, 0.765, 8.465], [8.508, 5.35, 9.094], [7.309, 5.517, 4.255], [6.476, 0.859, 6.209], [7.439, 7.47, 9.451], [9.55, 4.336, 1.049], [6.025, 4.77, 8.293], [3.29, 4.088, 8.293], [9.152, 8.67, 8.286], [4.847, 2.499, 7.32], [3.026, 7.198, 1.346], [7.924, 8.94, 5.906], [2.792, 4.888, 0.657], [4.875, 5.542, 3.088], [7.944, 6.551, 1.926], [9.27, 7.102, 4.779], [2.607, 6.305, 4.138], [5.889, 1.106, 1.971], [2.349, 1.573, 9.345], [9.976, 0.066, 3.064], [6.509, 2.439, 9.721], [7.613, 6.261, 6.596], [7.568, 3.419, 6.043], [0.994, 10.102, 7.498], [3.335, 8.835, 3.547], [0.942, 4.279, 9.077], [3.795, 2.475, 5.123], [2.385, 6.552, 8.608], [3.536, 10.143, 6.102], [1.413, 1.387, 4.857], [9.863, 4.616, 5.266], [5.533, 8.514, 1.657], [1.464, 2.644, 1.174], [9.596, 2.869, 3.462], [3.873, 0.066, 0.898], [9.045, 2.889, 8.934], [7.853, 1.185, 3.931], [0.526, 5.321, 2.894], [0.507, 7.804, 2.601], [0.501, 9.114, 5.33], [1.046, 10.086, 0.516], [2.002, 3.565, 3.577], [7.239, 3.625, 2.783], [2.156, 4.612, 6.127], [4.921, 7.259, 9.169], [5.617, 7.523, 4.799], [4.234, 2.728, 0.146], [0.23, 6.768, 0.181], [0.151, 6.284, 7.497], [8.534, 1.535, 1.0]], "Si": [[2.614, 2.161, 4.036], [9.559, 4.273, 9.614], [8.02, 1.898, 9.641]]}}, "run_times": ["melt and quench on the learned potential PET-MAD-S 1.6 (with VASP's single points, to correct its pressure), 6 runs (99 to 102 atoms): 4,738 to 6,666 s each on 4 vCPUs (AMD EPYC, Intel Xeon).", "r²SCAN+rVV10 relaxation in VASP, 6 runs (99 to 102 atoms): 157 to 335 s each on 16 vCPUs (AMD EPYC, Intel Xeon).", "r²SCAN response to a field in VASP, 4 runs (99 atoms): 438 to 477 s each on 16 vCPUs (AMD EPYC, Intel Xeon).", "r²SCAN+rVV10 force constants in VASP, 4 runs (99 atoms): 387 to 572 s each on 16 vCPUs (AMD EPYC).", "r²SCAN+rVV10 elastic constants in VASP, 6 runs (99 to 102 atoms): 466 to 817 s each on 16 vCPUs (AMD EPYC, Intel Xeon).", "HSE06 levels in VASP, 4 runs (99 atoms): 70 to 92 s each on 16 vCPUs (AMD EPYC, Intel Xeon).", "r²SCAN optical spectrum in VASP, 4 runs (99 atoms): 223 to 853 s each on 16 vCPUs (AMD EPYC, Intel Xeon)."]}